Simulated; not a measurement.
{"formula": "Ba3RuN3", "space_group": "P6_3/m", "property": "magnetic ground state among collinear orders", "method": {"name": "r²SCAN", "program": "dft", "known_error": "On metals with no moment on V to Ni or in an f shell in our tests, it told rightly whether a magnet has a net moment or is an antiferromagnet in 4 of 7, gave moments to 7 of 18 that have no magnetic order, and made weak magnets' moments several times too large. Its competing phases and elements may have used one too. Put on one zero, their energies agreed within 0.13 meV per atom in nine of ten, but about one magnetic run in fifty ended in another state."}, "notes": ["The moments are spins alone, and a site's is that within a sphere whose radius is about 0.4 of its atom's shortest bond.", "r²SCAN can give a metal moments that are too large, or that the real one lacks, and can choose the wrong order."], "caution": "Some of these results are doubtful; see the notes after them.", "structure": {"cell": {"a": 8.23, "c": 5.554}, "sites": [["Ba", "6h", 0.362, 0.0935, 0.25], ["Ru", "2c", "1/3", "2/3", 0.25], ["N", "6h", 0.1201, 0.6859, 0.25]], "relaxed_in": "r²SCAN", "starting_structure": "a calculated one from the Materials Project"}, "values": {"magnetic_order": "antiferromagnetic", "kind_of_order_is_decided_in_this_method": true, "net_moment_μB_per_formula_unit": 0.0, "site_moments_μB": {"Ru": [0.65, -0.65], "N": [0.18, -0.18]}, "list_of_orders_from_another_structure_or_filling": [{"order": "the ground state's order (spins opposed in half of the Ru–Ru pairs at 5.50 Å)", "energy_meV_per_magnetic_atom": -49}, {"order": "spins opposed in all of the Ru–Ru pairs at 5.50 Å", "energy_meV_per_magnetic_atom": -33}, {"order": "spins opposed in 1/3 of the Ru–Ru pairs at 5.50 Å", "energy_meV_per_magnetic_atom": -16.4}, {"order": "spins opposed in 2/3 of the Ru–Ru pairs at 5.50 Å", "energy_meV_per_magnetic_atom": -6.1}, {"order": "parallel spins", "energy_meV_per_magnetic_atom": 0}]}, "ground_state": {"method": "r²SCAN", "program": "dft", "energy_above_hull_meV_per_atom": 0}, "notes_on_the_results": {"notes": ["By their coarse meshes of k-points, the list's energies can be several meV off.", "Spins are opposed in half of the Ru–Ru pairs at 5.50 Å and in all at 5.55 Å. The spins form (001) layers 2.8 Å apart, two up and two down.", "This is the lowest state found from six collinear starts. The list's distances and energies, per Ru, are from rougher runs with fewer k-points, on the structure to which parallel spins first relaxed. With the two compared states relaxed and with the full k-points, this state lies 12.7 meV per Ru below parallel spins. The list leaves out the state without moments, which lies at +281.", "Parallel spins gain 40 meV per Ru by a distortion that changes the crystal's symmetry, to which an opposed order led, and the comparison allows for that.", "The list is from before parallel spins gained 40 meV per Ru, so its differences hold much of that gain, and aren't couplings of the spins.", "The ground state's bands, in r²SCAN, touch or overlap only slightly, and that functional can close a real gap.", "The ground state leaves out spin–orbit coupling, which is strong on Ru, and can change or remove the moments, and with them the order and any gap."]}}